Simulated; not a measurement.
{"formula": "LiErP4O12", "space_group": "C2/c", "property": "band gap", "method": {"name": "HSE06, without phonons or spin–orbit coupling", "program": "our DFT code"}, "notes": ["HSE06's band edges were sought on its k-mesh, at points where the ground state's bands lie at or near their edges, and where its own levels pointed to a narrower gap. So a place that symmetry doesn't fix is usually taken from those bands, and is only rough.", "Real 4f levels can lie within the gap, and absorb light below it.", "Coordinates of k are in the reciprocal axes of the conventional cell.", "The remaining notes are on the crystal's structure and ground state.", "Er is calculated as trivalent, with its 4f electrons held in the core, so their moment and levels are left out. Its PAW file is pslibrary's, regenerated with an added f projector that was set by agreement with VASP."], "caution": "The crystal's structure or ground state is in some doubt; see the notes after the results.", "structure": {"cell": {"a": 16.163, "b": 7.006, "c": 9.51, "beta": 125.93}, "sites": [["Li", "4e", 0, 0.2075, 0.25], ["Er", "4e", 0, 0.7039, 0.25], ["P", "8f", 0.1368, 0.051, 0.6155], ["P", "8f", 0.1453, 0.352, 0.1933], ["O", "8f", 0.0645, 0.0023, 0.4265], ["O", "8f", 0.0687, 0.4198, 0.2215], ["O", "8f", 0.1122, 0.2156, 0.6838], ["O", "8f", 0.1274, 0.3831, 0.0229], ["O", "8f", 0.1554, 0.1274, 0.2341], ["O", "8f", 0.2454, 0.076, 0.6494]], "relaxed_in": "r²SCAN", "starting_structure": "a calculated one from the Materials Project"}, "values": {"band_gap_eV": 8.09, "gap_type": "indirect, but nearly direct", "valence_top_at": "near k = (0, 0.33, 0)", "conduction_bottom_at": "Γ", "least_direct_gap_eV": 8.11, "least_direct_gap_at": "Γ"}, "ground_state": {"method": "r²SCAN", "program": "our DFT code", "energy_above_hull_meV_per_atom": 0, "band_gap_eV": 6.9, "magnetic_order_without_4f_moments": "none"}, "notes_on_the_results": {"notes": ["At their nearest, the two edges' k-points lie 0.29 Å⁻¹ apart.", "The remaining notes are on the crystal's structure and ground state.", "Learned potentials relaxed some other structures of this formula and put them higher, and DFT didn't calculate them, so one may still be lower."], "on_the_method": {"known_error": "In our tests on 19 crystals other than halides to which it gave over 6 eV, HSE06 missed the measured gap, mostly an edge of absorption, by 0.65 eV on average, and was usually too narrow."}}, "run_times": {"this_property": ["Our DFT code, HSE06 single point with band energies (36 atoms, 16 k-points, bands at 4 k-points): 2.7 min on 16 vCPUs (AMD EPYC)."]}}